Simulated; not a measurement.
{"formula": "C8H8N8S2Zn", "space_group": "P-1", "property": "relaxed structure and formation energy", "method": {"name": "r²SCAN+rVV10", "program": "dft", "known_error": "On molecular and organic crystals with hydrogen in our tests, none with a Hubbard U, it put 14 formation energies 0.1 eV per atom below their measured enthalpies, and made volumes 5% too small, on average. Its competing phases and elements may have used any of our builds. Put on one zero, their energies agreed within 0.13 meV per atom in nine of ten, but about one magnetic run in fifty ended in another state."}, "notes": ["The hull is built from a list of measured and predicted phases of these elements, in the same method. Most of those were relaxed by a learned potential and then loosely by DFT, which in a few left the potential's cell as it was.", "The formation energy leaves out zero-point energy, which matters with so much hydrogen.", "The cohesive energy is relative to free atoms, and not to free molecules.", "An organic compound can lie far above the hull and still keep, since its bonds change only over high barriers.", "The groups are judged by their atoms' distances, and leave out bonds to metals.", "A label such as C1 counts that element's sites, in the structure's order.", "The formation energy is relative to hcp Zn, graphite, N₂ molecules, H₂ molecules and orthorhombic S₈.", "Our list of phases has no other structure of this formula, so none was compared.", "In a crystal of molecules, the gap in r²SCAN+rVV10 was typically 35 to 45% narrower than by G₀W₀ in our tests."], "caution": "Some of these results are doubtful; see the notes after them.", "values": {"formation_energy_eV_per_atom": -0.016, "energy_above_hull_meV_per_atom": 228, "cohesive_energy_eV_per_atom": 4.7, "band_gap_eV": 3.87, "gap_is_direct": true, "least_direct_gap_eV": 3.87, "density_g_per_cm3": 1.82, "volume_Å3_per_atom": 11.68, "magnetic_order": "none", "covalent_groups_of_non_metals_per_formula_unit": {"CNS": 2, "C6H8N6": 1}, "dimensions_of_bonding": 0, "is_polar": false, "nearest_neighbours_Å": {"C–H": 1.08, "C–N": 1.18, "C–S": 1.61, "Zn–N": 1.92}, "neighbours": {"Zn": "4 N at 1.92 to 2.01 Å [ZnN₄ tetrahedron, angles 102 to 120°]", "C1 and C3": "1 N at 1.18 Å and 1 S at 1.61 Å (N–C–S 178 to 180°)", "C2, C5, C6 and C7": "1 H at 1.08 Å and 2 N at 1.31 to 1.36 Å (N–C–N 109 to 113°)", "C4 and C8": "2 H at 1.09 Å (109° apart), 1 N at 1.45 Å and 1 C at 1.52 Å (N–C–C 112 to 113°)", "N1 and N2": "1 C at 1.18 Å and 1 Zn at 1.92 to 1.94 Å (C–N–Zn 144 to 156°)", "N3 and N6": "2 C at 1.33 to 1.36 Å (104° apart) and 1 Zn at 1.98 to 2.01 Å", "N4 and N8": "2 C at 1.33 to 1.45 Å and 1 N at 1.36 Å", "N5 and N7": "1 C at 1.31 to 1.32 Å and 1 N at 1.36 Å (C–N–N 103°)", "H1, H2, H3, H4, H5, H6, H7 and H8": "1 C at 1.08 to 1.09 Å", "S1 and S2": "1 C at 1.61 Å"}, "lowest_mixture_of_other_formulas": [{"formula": "C3H6N6", "space_group": "P2_1/c", "share_of_atoms": 0.593, "formation_energy_eV_per_atom": -0.23}, {"formula": "C", "share_of_atoms": 0.178}, {"formula": "(NH4)2S5", "space_group": "P2_1/c", "share_of_atoms": 0.111, "formation_energy_eV_per_atom": -0.3, "structure_is_from": "the Materials Project"}, {"formula": "ZnS", "space_group": "F-43m", "share_of_atoms": 0.074, "formation_energy_eV_per_atom": -0.973, "structure_is_from": "the Materials Project"}, {"formula": "N2", "space_group": "P4_2/mnm", "share_of_atoms": 0.044, "formation_energy_eV_per_atom": -0.047, "structure_is_from": "the Materials Project"}], "energy_above_that_mixture_meV_per_atom": 228}, "structure": {"cell": {"a": 8.614, "b": 8.776, "c": 8.887, "alpha": 83.86, "beta": 71.33, "gamma": 92.27}, "sites": [["Zn", "2i", 0.1451, 0.2445, 0.0775], ["C", "2i", 0.0295, 0.521, 0.2362], ["C", "2i", 0.1628, 0.9649, 0.3033], ["C", "2i", 0.1939, 0.831, 0.9418], ["C", "2i", 0.2119, 0.7806, 0.517], ["C", "2i", 0.2674, 0.1675, 0.3568], ["C", "2i", 0.3997, 0.2084, 0.7564], ["C", "2i", 0.4276, 0.4237, 0.8374], ["C", "2i", 0.3817, 0.7358, 0.5122], ["N", "2i", 0.06, 0.8364, 0.9343], ["N", "2i", 0.1218, 0.4443, 0.1543], ["N", "2i", 0.1922, 0.1155, 0.2567], ["N", "2i", 0.2179, 0.9297, 0.4257], ["N", "2i", 0.2851, 0.058, 0.4619], ["N", "2i", 0.3395, 0.2846, 0.8813], ["N", "2i", 0.4618, 0.5635, 0.3058], ["N", "2i", 0.5184, 0.2981, 0.6444], ["H", "2i", 0.1012, 0.8824, 0.2555], ["H", "2i", 0.1493, 0.6967, 0.4695], ["H", "2i", 0.1397, 0.787, 0.6415], ["H", "2i", 0.3074, 0.2869, 0.3508], ["H", "2i", 0.3599, 0.0941, 0.7434], ["H", "2i", 0.4054, 0.5159, 0.9113], ["H", "2i", 0.3682, 0.6325, 0.5963], ["H", "2i", 0.4487, 0.8277, 0.5448], ["S", "2i", 0.096, 0.3751, 0.6508], ["S", "2i", 0.3767, 0.8311, 0.9533]], "relaxed_in": "r²SCAN+rVV10", "before_relaxation": {"source": "a measured one from the Crystallography Open Database", "space_group": "P-1", "cell": {"a": 8.386, "b": 8.771, "c": 10.04, "alpha": 80.78, "beta": 68.19, "gamma": 87.37}, "sites": [["Zn", "2i", 0.1379, 0.2583, 0.1021], ["C", "2i", 0.0083, 0.537, 0.2532], ["C", "2i", 0.1762, 0.9744, 0.3035], ["C", "2i", 0.1837, 0.8336, 0.9368], ["C", "2i", 0.2373, 0.7815, 0.4924], ["C", "2i", 0.2767, 0.1712, 0.3417], ["C", "2i", 0.3803, 0.2279, 0.7972], ["C", "2i", 0.4128, 0.4427, 0.8526], ["C", "2i", 0.4193, 0.7261, 0.4621], ["N", "2i", 0.0638, 0.8278, 0.91], ["N", "2i", 0.0852, 0.4535, 0.1766], ["N", "2i", 0.1998, 0.1243, 0.2573], ["N", "2i", 0.2348, 0.9338, 0.409], ["N", "2i", 0.3015, 0.06, 0.4355], ["N", "2i", 0.3254, 0.3067, 0.9078], ["N", "2i", 0.4812, 0.5489, 0.2828], ["N", "2i", 0.495, 0.3109, 0.6842], ["H", "2i", 0.1247, 0.906, 0.2662], ["H", "2i", 0.1726, 0.7067, 0.4668], ["H", "2i", 0.1797, 0.7866, 0.5973], ["H", "2i", 0.3096, 0.2756, 0.3334], ["H", "2i", 0.3424, 0.1268, 0.7993], ["H", "2i", 0.3986, 0.5248, 0.9071], ["H", "2i", 0.417, 0.633, 0.5331], ["H", "2i", 0.4869, 0.8072, 0.4766], ["S", "2i", 0.1026, 0.3465, 0.6371], ["S", "2i", 0.3561, 0.8436, 0.9734]]}}, "measured": ["Measured at 193 K: a = 8.386 Å, b = 8.771 Å, c = 10.040 Å, α = 80.78°, β = 68.19° and γ = 87.37° (Acta Crystallographica C, 2007; COD 2015824). The relaxed volume is 6.8% smaller. In the measured cell, the relaxed fractional coordinates put the farthest atom 0.69 Å from its measured place. One C atom's nearest N in the measured crystal lies at 1.14 Å, and in the relaxed one those two lie 1.18 Å apart. Either the calculation or the measurement may be at fault, since published coordinates are often much less sure than the cell."], "notes_on_the_results": {"notes": ["DFT reaches this structure both by itself and after a learned potential has taken the relaxation's first steps. No distortion of lower symmetry was looked for, except any that an order of spins or orbitals brings, so the crystal may be unstable against one.", "The crystal's relaxation moved far from the starting structure.", "Its volume ends 7% smaller and its cell's c ends 11% shorter than in the measured structure from which it began. The calculation leaves out thermal and zero-point expansion.", "The strongest bonds, judged by their lengths, form separate Zn₂C₁₆N₁₆H₁₆S₄ groups, and the shortest contact between those is N–H at 2.45 Å. Between atoms other than H it is N–N at 3.29 Å.", "No moments survive from a start with parallel spins.", "The band gap is direct, at a point near k = (0.49, 0.14, 0.07). The valence bands are as high at the zone-boundary point k = (0.5, 0, 0), to within 0.01 eV. Here k is in the reciprocal axes of the conventional cell."]}, "run_times": {"relaxation_and_ground_state": ["The learned potential PET-MAD, first guess at the structure, which DFT may not use (54 atoms): 35 s on 4 vCPUs (Intel Xeon).", "r²SCAN+rVV10 single point, 2 runs (54 atoms, 18 k-points, spin-polarised): 27 to 30 s each on 16 vCPUs (Intel Xeon).", "r²SCAN+rVV10 relaxation, 5 runs (54 atoms): from 9 s (18 k-points, 2 steps) to 65 s (18 k-points, 23 steps) on 16 vCPUs (AMD EPYC), summing to 2.5 min.", "r²SCAN+rVV10 single point with band energies, 3 runs (54 atoms, 18 k-points): from 14 s (bands at 30 k-points) to 24 s (bands at 77 k-points) on 16 vCPUs (AMD EPYC), summing to 56 s.", "Together these used 72 vCPU-minutes."]}}